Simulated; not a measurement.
{"formula": "SrZn2F6", "space_group": "P-31m", "property": "surface energy and band edges", "of": {"face": "(1 0 -1 0)", "termination": "half a plane of SrF2, with Zn at 1.53 Å beneath it as cut"}, "method": {"name": "r²SCAN on a slab, with HSE06 for the band edges that are marked so", "program": "dft", "known_error": "In our tests on ten faces, ionisation energies were on average 0.4 eV off in HSE06 and 0.8 in r²SCAN, and up to 1.1 and 1.7 too low (MgO), and seven faces' affinities 0.3 and 0.4 eV off on average, and up to 0.9 and 1.2; the surface energy is untested."}, "notes": ["The band edges are the crystal's own, and leave out the face's states in the gap.", "The cut leaves half of one plane on each side, and a face that ends in a whole plane can have very different values.", "The cut breaks 7.2 Sr–F (2.44 Å) and 7.2 Zn–F (2.03 Å) bonds per nm², for the two new faces together.", "The slab is bare and stoichiometric. A learned potential (PET-OMat) chose its cut and starting positions, from which r²SCAN relaxed it, with its middle held. A reconstruction may have been missed.", "The remaining notes are on the crystal's structure and ground state.", "The gap of a halide in r²SCAN is typically 25 to 35% too narrow, by our tests."], "structure": {"cell": {"a": 5.308, "c": 5.215}, "sites": [["Sr", "1a", 0, 0, 0], ["Zn", "2d", "1/3", "2/3", 0.5], ["F", "6k", 0.3648, 0, 0.2853]], "relaxed_in": "r²SCAN", "starting_structure": "a calculated one from the Alexandria database", "slab": {"atoms": 90, "thickness_A": 23.0, "surface_cell": {"a": 5.31, "b": 10.43, "gamma": 90.0}}}, "values": {"surface_energy_J_per_m2": 0.72, "ionisation_energy_eV": 7.92, "electron_affinity_eV": 2.55, "ionisation_energy_hse06_eV": 9.28, "electron_affinity_hse06_eV": 2.15, "gap_at_face_eV": 5.06, "filled_surface_states_above_valence_top_eV": 0.31, "tensile_surface_stress_averaged_over_directions_N_per_m": -0.2, "outer_atoms_move_out_from_slab_middle_A": {"F": -0.04, "Sr": -0.59}}, "ground_state": {"method": "r²SCAN", "program": "dft", "energy_above_hull_meV_per_atom": 13, "magnetic_order": "none"}, "notes_on_the_results": {"notes": ["Another cut of this face gives 0.69 J/m²."]}, "run_times": {"this_property": ["The learned potential PET-OMat, first guess at the structure, which DFT may not use (9 atoms): 9 s on 4 vCPUs (AMD EPYC).", "The learned potential PET-OMat, screening and relaxations of candidate slabs, 3 runs (at most 128 atoms): from 48 s (1 face) to 6.9 min (12 faces) on 16 vCPUs (Intel Xeon), summing to 8.7 min.", "r²SCAN relaxation in a fixed cell, 8 runs (cell with vacuum): from 13 s (27 atoms, 12 k-points, 5 steps) to 67 s (90 atoms, 8 k-points, 5 steps) on 16 vCPUs (AMD EPYC), summing to 4.6 min.", "r²SCAN single point, 8 runs (cell with vacuum): from 11 s (27 atoms, 12 k-points) to 43 s (90 atoms, 8 k-points) on 16 vCPUs (AMD EPYC), summing to 2.5 min.", "r²SCAN single point, 8 runs: from 8 s (9 atoms, 96 k-points) to 28 s (27 atoms, 16 k-points, cell with vacuum) on 4 vCPUs (AMD EPYC), summing to 1.8 min.", "r²SCAN single point with band energies, 4 runs (cell with vacuum): from 36 s (54 atoms, 12 k-points, bands at 18 k-points) to 87 s (45 atoms, 16 k-points, bands at 38 k-points) on 16 vCPUs, summing to 3.9 min.", "r²SCAN single point with band energies (9 atoms, 4×4×4 k-mesh, bands at 1 k-point): 5 s on 4 vCPUs (AMD EPYC).", "HSE06 single point with band energies (9 atoms, 4×4×4 k-mesh, bands at 1 k-point): 9 s on 16 vCPUs (AMD EPYC).", "HSE06 single point, 4 runs (cell with vacuum): from 18 s (27 atoms, 9 k-points) to 74 s (54 atoms, 6 k-points) on 16 vCPUs (AMD EPYC), summing to 2.9 min.", "Together these used 6.2 vCPU-hours.", "These runs were for 4 cuts of its faces together."]}}